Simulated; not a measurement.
{"material": "amorphous SiO₂/largely crystalline HfO₂ with an oxide layer of 50% In and 50% Na", "family": "dipole layers between amorphous silica and largely crystalline hafnia", "design": {"dopant": "Na", "codopant": "In", "share": 50}, "added_cations_1e14_per_cm2": {"In": 3.63, "Na": 3.63}, "method": "Learned potentials made this structure. NEP89 quenched the two films, and PET-MAD relaxed them, and then, with every mass set to 25 u, melted the middle of the stack at 5000 K, held it at 3200 K for 4.5 ps, cooled it to 1400 K in 9 ps and then to 100 K, and relaxed it. r²SCAN at 500 eV (PAW, Γ point, dipole correction) then relaxed it for up to 12 steps, towards 0.12 eV/Å. Atoms tagged 0 stayed where the potentials put them, and those tagged 2 moved as one body. The undoped stacks' and crystalline oxides' values were calculated beforehand in the DFT code, with the same PAW files. A threshold shift is the vacuum step of a blank, which is the same stack with a layer of HfO₂, less this stack's.", "check_against_measurements": "This method missed its check: for six elements, differences between mean shifts were 0.32 V off, where 0.25 was allowed and predicting no change gives 0.44. That supports a large change's direction, and not its size. The other quantities are unchecked. No measured shift was compared for In. No measured shift was compared for Na.", "limits": "There is no silicon channel, gate metal or fixed charge, and the layer was put at the interface by hand. The potentials have no explicit long-range electrostatics. PET-MAD's energies favour large dipoles more than r²SCAN's do, so it probably exaggerates differences between layers. The slab's free faces can set its gap. The melt's height is fixed by an assumed volume for each oxide, which the added thickness mostly repeats.", "note": "This is one small glass. Its step scatters from glass to glass by 0.6 to 1.2 V, depending on the layer, so only the mean of many is a prediction. A state's shares are as the DFT code divides it among the atoms, and another division would give other shares.", "zero_of_the_shifts": "The blank only adds HfO₂ to HfO₂, which should shift nothing, yet its vacuum step lies 0.26 ± 0.05 V from that of the stack with no layer, for an unknown cause. So the zero of these shifts is unsure by about that much, and those from the blank were mostly more negative than the measured ones.", "threshold_shift_of_all_cells_V": {"mean": -0.918, "standard_error": 0.085, "cells": 128, "mean_from_the_stack_with_no_layer": -0.653}, "r2SCAN": {"vacuum_step_hafnia_less_silica_eV": -0.701, "slab_gap_eV": 2.742, "highest_filled_state_shares": {"O": 0.94, "Si": 0.0, "Hf": 0.04, "Na": 0.01, "In": 0.01}, "lowest_empty_state_shares": {"O": 0.56, "Si": 0.04, "Hf": 0.04, "Na": 0.03, "In": 0.34}, "threshold_shift_V": -1.128, "largest_force_left_eV_per_angstrom": 0.091, "dopants": {"In": {"effective_coordination_number": 4.12, "oxygen_bond_angstrom": 2.074, "share_of_its_oxygens_on_Si": 0.69, "share_of_its_oxygens_on_Hf": 0.38}, "Na": {"effective_coordination_number": 3.99, "oxygen_bond_angstrom": 2.355, "share_of_its_oxygens_on_Si": 0.69, "share_of_its_oxygens_on_Hf": 0.44}}, "Si_O_Si_bridges": 42, "oxygens_on_one_Si": 12, "O_O_bonds": 0}, "structure_from_the_learned_potentials": {"cell_angstrom": [10.5, 10.5, 29.0], "elements": "O O Si O O Si O O O O Si Si O Si O O Si Si Si O Si O O O Si Si O O O O Si Si O O O O Si O O O O O Si O Si Si O Si O O O O Si O O O O O O O O Si O Si Si Si O O Si O O O O O Hf O O O O O O Hf Hf Hf Hf O Hf Hf O O O O O O O Hf O Hf O O O O O O Hf O Hf Hf O O Hf O Hf O O O O O Hf Hf Hf O O Hf O O O Hf O O O Hf Hf O O Hf O O O O Hf Hf O O Na O Na Na In O In O O O Na In O O In O", "tags": "1001110011011110011100101001010001101000000101000011000101100111111101012112212121111221111122222121122112221122212211111111222211122122121122221111111111111111", "positions_angstrom": [[7.559, 9.674, 10.186], [4.109, 6.675, 7.614], [1.584, 4.051, 8.137], [0.138, 1.878, 11.179], [0.886, 3.964, 14.303], [2.581, 5.317, 10.683], [2.352, 7.379, 5.861], [8.678, 5.124, 7.754], [6.245, 10.337, 12.472], [8.879, 3.414, 9.833], [1.629, 8.667, 6.582], [0.696, 7.812, 15.267], [2.2, 8.172, 14.616], [2.242, 8.335, 9.703], [7.923, 1.452, 11.218], [1.655, 8.47, 8.208], [7.398, 9.168, 8.67], [6.575, 9.642, 13.904], [9.148, 2.518, 11.138], [5.856, 6.555, 11.627], [3.836, 0.393, 6.439], [2.869, 3.189, 7.669], [5.092, 6.582, 14.276], [0.127, 3.354, 7.973], [6.299, 6.694, 13.222], [7.943, 5.652, 6.39], [7.91, 9.407, 5.57], [1.441, 0.317, 12.855], [6.96, 10.434, 7.75], [3.592, 9.25, 9.831], [5.672, 6.67, 8.034], [6.789, 10.482, 6.129], [5.194, 10.15, 5.889], [2.656, 1.07, 10.441], [7.086, 8.097, 13.555], [5.534, 3.272, 6.796], [1.644, 1.432, 11.684], [0.074, 8.82, 6.094], [6.182, 8.06, 8.73], [6.534, 6.389, 6.703], [7.602, 4.289, 5.518], [2.514, 9.981, 6.187], [3.943, 3.288, 6.44], [5.368, 0.745, 10.261], [9.007, 8.393, 6.296], [6.761, 0.333, 11.022], [3.984, 0.674, 8.045], [2.973, 6.073, 6.608], [8.116, 2.613, 7.421], [3.692, 1.853, 5.685], [1.915, 5.256, 12.172], [1.712, 4.354, 9.731], [9.042, 3.619, 8.269], [3.614, 4.779, 5.786], [7.008, 1.477, 5.485], [10.359, 7.7, 13.846], [8.846, 6.849, 5.743], [4.093, 4.761, 10.778], [2.648, 6.818, 10.113], [8.65, 8.45, 7.894], [5.913, 5.393, 9.002], [3.902, 0.341, 9.641], [2.394, 2.672, 12.437], [2.125, 4.043, 13.28], [7.36, 3.953, 12.729], [5.627, 5.244, 10.643], [9.433, 2.338, 16.078], [6.532, 4.084, 11.322], [7.038, 2.917, 6.255], [1.089, 8.784, 10.723], [1.665, 5.462, 7.359], [6.811, 2.83, 13.687], [0.471, 5.963, 23.509], [1.456, 5.896, 19.601], [2.543, 4.203, 19.306], [8.111, 7.704, 21.5], [5.391, 0.709, 21.695], [5.261, 9.586, 14.869], [8.156, 2.452, 23.454], [4.066, 9.259, 19.83], [0.466, 2.463, 23.514], [5.293, 9.447, 18.263], [2.59, 7.742, 19.39], [10.452, 6.0, 18.178], [5.256, 5.997, 18.211], [0.464, 9.466, 23.515], [6.864, 4.204, 23.081], [7.879, 7.684, 19.399], [6.725, 9.389, 19.705], [1.546, 9.57, 19.612], [6.408, 7.709, 17.752], [6.712, 6.0, 19.665], [8.112, 4.202, 21.496], [8.156, 9.449, 23.46], [5.391, 4.209, 21.691], [1.614, 7.714, 23.086], [0.141, 0.711, 21.698], [2.501, 0.863, 19.316], [2.861, 7.72, 21.499], [1.396, 2.551, 19.52], [9.098, 4.35, 17.947], [8.111, 0.701, 21.502], [5.391, 7.712, 21.693], [9.214, 2.422, 19.762], [5.354, 2.253, 18.004], [0.139, 7.714, 21.699], [4.276, 2.46, 21.981], [6.862, 7.704, 23.084], [3.976, 0.615, 17.949], [6.188, 4.251, 17.973], [1.612, 0.714, 23.089], [8.161, 5.948, 23.455], [9.527, 2.458, 21.983], [6.511, 0.517, 17.818], [5.715, 2.457, 23.509], [2.907, 9.465, 23.459], [3.957, 2.609, 19.664], [3.919, 7.813, 17.503], [7.752, 4.193, 19.397], [0.066, 9.496, 18.148], [10.238, 2.435, 17.939], [9.155, 0.526, 17.914], [3.602, 4.758, 17.542], [7.875, 0.626, 19.413], [2.862, 4.212, 21.495], [2.912, 5.964, 23.45], [2.909, 2.467, 23.457], [9.529, 5.958, 21.982], [9.26, 6.024, 19.875], [0.654, 6.335, 15.979], [4.014, 6.07, 19.788], [9.525, 9.461, 21.986], [6.86, 0.704, 23.086], [5.67, 2.326, 16.089], [5.718, 5.958, 23.505], [4.279, 5.961, 21.977], [6.74, 2.366, 19.52], [0.141, 4.209, 21.697], [1.169, 7.731, 18.018], [9.29, 9.384, 19.854], [1.616, 4.211, 23.084], [4.274, 9.461, 21.984], [5.714, 9.457, 23.512], [2.862, 0.718, 21.502], [9.791, 5.409, 13.788], [9.16, 7.653, 17.841], [0.235, 0.778, 15.022], [4.646, 2.443, 14.104], [1.136, 8.805, 12.697], [7.399, 5.462, 13.418], [4.105, 7.99, 15.365], [3.379, 4.296, 14.289], [1.078, 4.149, 17.632], [7.751, 10.416, 14.69], [8.253, 8.541, 15.955], [2.142, 4.675, 15.931], [8.931, 3.586, 12.367], [1.129, 0.791, 17.724], [7.556, 1.887, 15.439], [0.113, 9.109, 16.04]]}, "structure_after_r2SCAN": {"cell_angstrom": [10.5, 10.5, 29.0], "elements": "O O Si O O Si O O O O Si Si O Si O O Si Si Si O Si O O O Si Si O O O O Si Si O O O O Si O O O O O Si O Si Si O Si O O O O Si O O O O O O O O Si O Si Si Si O O Si O O O O O Hf O O O O O O Hf Hf Hf Hf O Hf Hf O O O O O O O Hf O Hf O O O O O O Hf O Hf Hf O O Hf O Hf O O O O O Hf Hf Hf O O Hf O O O Hf O O O Hf Hf O O Hf O O O O Hf Hf O O Na O Na Na In O In O O O Na In O O In O", "tags": "1001110011011110011100101001010001101000000101000011000101100111111101012112212121111221111122222121122112221122212211111111222211122122121122221111111111111111", "positions_angstrom": [[7.562, 9.669, 10.185], [4.109, 6.675, 7.614], [1.584, 4.051, 8.137], [0.122, 1.868, 11.111], [0.876, 3.88, 14.207], [2.58, 5.333, 10.669], [2.352, 7.379, 5.861], [8.678, 5.124, 7.754], [6.192, 10.345, 12.431], [8.866, 3.426, 9.825], [1.629, 8.667, 6.582], [0.642, 7.777, 15.118], [2.15, 8.115, 14.459], [2.239, 8.344, 9.7], [7.913, 1.45, 11.192], [1.655, 8.47, 8.208], [7.398, 9.168, 8.67], [6.519, 9.639, 13.857], [9.138, 2.514, 11.117], [5.866, 6.574, 11.561], [3.836, 0.393, 6.439], [2.869, 3.189, 7.669], [5.074, 6.538, 14.175], [0.127, 3.354, 7.973], [6.3, 6.69, 13.154], [7.943, 5.652, 6.39], [7.91, 9.407, 5.57], [1.442, 0.33, 12.786], [6.96, 10.434, 7.75], [3.592, 9.249, 9.84], [5.672, 6.67, 8.034], [6.789, 10.482, 6.129], [5.194, 10.15, 5.889], [2.633, 1.07, 10.368], [7.047, 8.105, 13.498], [5.534, 3.272, 6.796], [1.632, 1.438, 11.612], [0.074, 8.82, 6.094], [6.182, 8.06, 8.73], [6.534, 6.389, 6.703], [7.602, 4.289, 5.518], [2.514, 9.981, 6.187], [3.943, 3.288, 6.44], [5.365, 0.753, 10.232], [9.007, 8.393, 6.296], [6.748, 0.335, 11.0], [3.984, 0.674, 8.045], [2.973, 6.073, 6.608], [8.116, 2.613, 7.421], [3.692, 1.853, 5.685], [1.882, 5.279, 12.137], [1.717, 4.363, 9.72], [9.042, 3.619, 8.269], [3.614, 4.779, 5.786], [7.008, 1.477, 5.485], [10.288, 7.669, 13.709], [8.846, 6.849, 5.743], [4.086, 4.766, 10.773], [2.659, 6.834, 10.11], [8.65, 8.45, 7.894], [5.913, 5.393, 9.002], [3.9, 0.335, 9.63], [2.401, 2.687, 12.314], [2.11, 4.026, 13.192], [7.371, 3.966, 12.687], [5.62, 5.241, 10.626], [9.421, 2.338, 15.9], [6.534, 4.086, 11.289], [7.038, 2.917, 6.255], [1.048, 8.802, 10.663], [1.665, 5.462, 7.359], [6.814, 2.836, 13.621], [0.41, 5.95, 23.304], [1.399, 5.882, 19.414], [2.485, 4.178, 19.144], [8.05, 7.691, 21.295], [5.33, 0.696, 21.49], [5.194, 9.56, 14.8], [8.095, 2.439, 23.249], [4.003, 9.261, 19.62], [0.405, 2.45, 23.309], [5.25, 9.436, 18.06], [2.539, 7.722, 19.191], [10.397, 5.979, 18.002], [5.218, 5.97, 18.024], [0.403, 9.452, 23.31], [6.803, 4.19, 22.877], [7.822, 7.673, 19.192], [6.66, 9.376, 19.502], [1.483, 9.552, 19.405], [6.36, 7.692, 17.549], [6.653, 5.986, 19.466], [8.05, 4.188, 21.291], [8.095, 9.436, 23.255], [5.33, 4.196, 21.487], [1.552, 7.701, 22.881], [0.08, 0.698, 21.493], [2.455, 0.831, 19.116], [2.8, 7.707, 21.294], [1.342, 2.515, 19.348], [9.047, 4.335, 17.753], [8.05, 0.687, 21.297], [5.33, 7.699, 21.489], [9.156, 2.415, 19.57], [5.295, 2.244, 17.824], [0.078, 7.7, 21.494], [4.214, 2.446, 21.776], [6.801, 7.691, 22.88], [3.925, 0.598, 17.746], [6.152, 4.228, 17.773], [1.55, 0.7, 22.884], [8.1, 5.935, 23.25], [9.466, 2.445, 21.778], [6.465, 0.51, 17.624], [5.654, 2.444, 23.304], [2.846, 9.452, 23.254], [3.903, 2.588, 19.472], [3.86, 7.773, 17.339], [7.699, 4.178, 19.199], [0.016, 9.482, 17.951], [10.196, 2.423, 17.771], [9.114, 0.524, 17.726], [3.562, 4.714, 17.38], [7.82, 0.612, 19.215], [2.801, 4.198, 21.291], [2.851, 5.951, 23.245], [2.848, 2.454, 23.252], [9.468, 5.944, 21.778], [9.193, 6.013, 19.671], [0.584, 6.292, 15.804], [3.961, 6.042, 19.594], [9.464, 9.447, 21.781], [6.799, 0.691, 22.881], [5.588, 2.285, 15.911], [5.657, 5.944, 23.301], [4.218, 5.947, 21.772], [6.687, 2.35, 19.33], [0.08, 4.195, 21.493], [1.13, 7.711, 17.812], [9.226, 9.361, 19.643], [1.555, 4.198, 22.879], [4.213, 9.448, 21.779], [5.653, 9.444, 23.307], [2.801, 0.705, 21.297], [9.807, 5.384, 13.719], [9.117, 7.632, 17.636], [0.36, 0.836, 14.962], [4.638, 2.446, 13.922], [1.058, 8.832, 12.626], [7.416, 5.48, 13.353], [4.051, 7.934, 15.227], [3.366, 4.29, 14.183], [1.033, 4.127, 17.481], [7.699, 10.398, 14.632], [8.252, 8.443, 15.727], [2.108, 4.667, 15.808], [8.94, 3.59, 12.333], [1.098, 0.783, 17.508], [7.52, 1.864, 15.366], [0.082, 9.101, 15.855]]}, "run_times": ["melt and quench of 2 cells with the learned potential PET-MAD, 64 runs (160 atoms): 1,886 to 6,805 s each on 4 vCPUs (AMD EPYC, Intel Xeon).", "r²SCAN relaxation, 128 runs (160 atoms): 115 to 591 s each on 16 vCPUs (AMD EPYC, Intel Xeon).", "HSE06 single point, 4 runs (160 atoms): 429 to 851 s each on 16 vCPUs (AMD EPYC, Intel Xeon)."]}